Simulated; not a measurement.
{"formula": "Sr3V2O8", "space_group": "R-3m", "property": "surface energy and band edges", "of": {"face": "(1 0 -1 1)", "termination": "half a plane of Sr, with Sr at 0.95 Å and O at 1.10 Å beneath it as cut"}, "method": {"name": "r²SCAN on a slab", "program": "dft"}, "notes": ["The cut leaves half of one plane on each side, and a face that ends in a whole plane can have very different values.", "The slab is bare and stoichiometric. A learned potential (PET-OMat) chose its cut and starting positions, from which r²SCAN relaxed it, with its middle held.", "The remaining notes are on the crystal's structure and ground state.", "In our tests on thirteen oxides of pentavalent V, the gap in r²SCAN was from 13% narrower than the measured one to 30% wider, and more often wider."], "caution": "Some of these results are doubtful; see the notes after them.", "structure": {"cell": {"a": 5.609, "c": 20.119}, "sites": [["Sr", "3a", 0, 0, 0], ["Sr", "6c", 0, 0, 0.202], ["V", "6c", 0, 0, 0.4061], ["O", "6c", 0, 0, 0.322], ["O", "18h", 0.1659, 0.8341, 0.5652]], "relaxed_in": "r²SCAN", "starting_structure": "a measured one from the Crystallography Open Database", "slab": {"atoms": 130, "thickness_A": 23.6, "surface_cell": {"a": 7.45, "b": 10.88, "gamma": 107.2}}}, "values": {"surface_energy_J_per_m2": null, "ionisation_energy_eV": null, "electron_affinity_eV": null}, "ground_state": {"method": "r²SCAN", "program": "dft", "energy_above_hull_meV_per_atom": 0, "magnetic_order": "none"}, "notes_on_the_results": {"notes": ["More than 3.5 Å below the face, neighbouring atoms move 0.5 Å against each other as the slab relaxes, so it may no longer be a piece of this crystal. So its figures are unreliable, and none is given as a value.", "The cut breaks 23.3 Sr–O (2.60 to 2.87 Å) bonds per nm², besides 7.8 Sr–O (3.25 Å) contacts, for the two new faces together."], "on_the_method": {"known_error": "None applies, since it gives no value."}}, "run_times": {"this_property": ["The learned potential PET-OMat, first guess at the structure, which DFT may not use (13 atoms): 15 s on 4 vCPUs (AMD EPYC).", "The learned potential PET-OMat, screening and relaxations of candidate slabs, 3 runs (at most 128 atoms): from 2.6 min (1 face) to 6.4 min (14 faces) on 16 vCPUs, summing to 12 min.", "r²SCAN relaxation in a fixed cell, 5 runs (cell with vacuum): from 20 s (39 atoms, 9 k-points, 5 steps) to 11 min (130 atoms, 6 k-points, 8 steps) on 16 vCPUs (AMD EPYC), summing to 28 min.", "r²SCAN relaxation in a fixed cell (26 atoms, 9 k-points, cell with vacuum, 5 steps): 39 s on 4 vCPUs (AMD EPYC).", "r²SCAN single point, 5 runs (cell with vacuum): from 22 s (52 atoms, 8 k-points) to 4.2 min (130 atoms, 6 k-points) on 16 vCPUs (AMD EPYC), summing to 6.8 min.", "r²SCAN single point, 6 runs: from 3 s (13 atoms, 4×4×4 k-mesh) to 18 s (39 atoms, 16 k-points, cell with vacuum) on 4 vCPUs (AMD EPYC), summing to 58 s.", "r²SCAN single point with band energies, 3 runs (cell with vacuum): from 13 s (39 atoms, 16 k-points, bands at 12 k-points) to 5.8 min (130 atoms, 6 k-points, bands at 17 k-points) on 16 vCPUs, summing to 9.1 min.", "r²SCAN single point with band energies, 2 runs (13 atoms, bands at 1 k-point): 3 s (36 k-points) and 4 s (49 k-points) on 4 vCPUs (AMD EPYC).", "HSE06 single point with band energies (13 atoms, 36 k-points, bands at 3 k-points): 16 s on 16 vCPUs (AMD EPYC).", "HSE06 single point, 2 runs (9 k-points, cell with vacuum): 77 s (26 atoms) and 39 min (52 atoms) on 16 vCPUs (AMD EPYC).", "Together these used 26 vCPU-hours.", "These runs were for 3 cuts of its faces together."]}}